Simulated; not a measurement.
{"formula": "LuFe2Si2", "space_group": "I4/mmm", "property": "surface energy and work function", "of": {"face": "(1 0 1)", "termination": "half a plane of Lu, with Fe at 0.89 Å beneath it as cut"}, "method": {"name": "r²SCAN on a slab", "program": "dft", "known_error": "In our r²SCAN tests on four faces of Fe and Ni, work functions were 0.25 to 1.0 eV too low, and Fe's mean surface energy matched measurement; other magnets' are untested."}, "notes": ["The slab was started in the crystal's magnetic order, and no other was tried at the face.", "The surface stress is rough: in our test on one face of a metal, it went from 0.8 to 1.9 N/m with the mesh and the thickness.", "The moments are sizes, for each element's outermost atoms, however deep those lie. Each is within a sphere whose radius is about 0.4 of its atom's shortest bond, so a change in that bond at the face changes the value by that alone.", "The cut leaves half of one plane on each side, and a face that ends in a whole plane can have very different values.", "The cut breaks 19.0 Lu–Fe (3.22 Å), 19.0 Lu–Si (2.92 Å), 9.5 Fe–Fe (2.68 Å) and 9.5 Fe–Si (2.38 Å) bonds per nm², for the two new faces together.", "The slab is bare and stoichiometric. A learned potential (PET-OMat) chose its cut and starting positions, from which r²SCAN relaxed it. A reconstruction may have been missed, and no other thickness was tried.", "The remaining notes are on the crystal's structure and ground state.", "r²SCAN can give a metal moments that are too large, or that the real one lacks, and can choose the wrong order."], "caution": "The crystal's structure or ground state is in some doubt; see the notes after the results.", "values": {"surface_energy_J_per_m2": 2.07, "work_function_eV": 3.49, "tensile_surface_stress_averaged_over_directions_N_per_m": -0.1, "outer_atoms_move_out_from_slab_middle_A": {"Lu": -0.29}, "moment_within_spheres_of_topmost_atoms_μB": {"Fe": 2.44}, "their_moment_within_spheres_in_the_crystal_μB": {"Fe": 2.55}}, "structure": {"cell": {"a": 3.788, "c": 10.427}, "sites": [["Lu", "2a", 0, 0, 0], ["Fe", "4d", 0, 0.5, 0.25], ["Si", "4e", 0, 0, 0.388]], "relaxed_in": "r²SCAN", "starting_structure": "a calculated one from the Materials Project", "slab": {"atoms": 30, "thickness_A": 10.7, "surface_cell": {"a": 3.79, "b": 11.09, "gamma": 90.0}}}, "ground_state": {"method": "r²SCAN", "program": "dft", "energy_above_hull_meV_per_atom": 0, "magnetic_order": "ferromagnetic"}, "notes_on_the_results": {"notes": ["Another cut of this face gives 2.06 J/m², as the mean of its two sides.", "The remaining notes are on the crystal's structure and ground state.", "Learned potentials relaxed some other structures of this formula and put them higher, and DFT didn't calculate them, so one may still be lower."]}, "run_times": {"this_property": ["The learned potential PET-OMat, first guess at the structure, which DFT may not use (5 atoms): 10 s on 4 vCPUs (AMD EPYC).", "The learned potential PET-OMat, screening and relaxations of candidate slabs, 3 runs (at most 96 atoms): from 32 s (1 face) to 1.8 min (12 faces) on 16 vCPUs (Intel Xeon), summing to 3.3 min.", "r²SCAN relaxation in a fixed cell, 5 runs (spin-polarised, cell with vacuum): from 55 s (15 atoms, 100 k-points, 5 steps) to 3.1 min (30 atoms, 40 k-points, 7 steps) on 16 vCPUs, summing to 8.6 min.", "r²SCAN single point, 9 runs (spin-polarised): from 23 s (5 atoms, 2,925 k-points) to 2.4 min (30 atoms, 121 k-points, cell with vacuum) on 16 vCPUs, summing to 9.8 min.", "r²SCAN single point (5 atoms, 2,730 k-points, spin-polarised): 2.3 min on 4 vCPUs (Intel Xeon).", "Together these used 5.9 vCPU-hours.", "These runs were for 5 cuts of its faces together."]}}